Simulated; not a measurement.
{"formula": "SiOF2", "space_group": "Pbcm", "property": "dielectric response", "method": {"name": "r²SCAN perturbation theory for the field, and r²SCAN+rVV10 finite displacements for the vibrations, at 0 K", "program": "dft", "known_error": "In our tests against measurements, in r²SCAN, electronic permittivities of main-group and closed-shell compounds were typically 4% too high (65 crystals), and static ones under 20 were 4% off (85, mostly measured at room temperature)."}, "notes": ["The indices and the reflectance, at normal incidence, hold well below the gap and above the vibrations, and the polarisability is by Clausius and Mossotti's relation. A single permittivity is a mean over directions, and the single index and the reflectance follow from the mean electronic permittivity. The principal indices are listed lowest first, and the birefringence is their spread.", "Tensors have x along a and y in the plane of a and b, and a Born tensor is that of the atom at its site's listed position, with a row for each direction of the field. An element's sites are numbered in the structure's order.", "The listed frequencies are harmonic, at Γ and transverse, with each degenerate set given once. Stability away from Γ wasn't calculated.", "The remaining notes are on the crystal's structure and ground state.", "The gap of a halide in r²SCAN+rVV10 is typically 25 to 35% too narrow, by our tests."], "values": {"static_permittivity": 3.32, "electronic_permittivity": 1.98, "ionic_permittivity": 1.34, "refractive_index": 1.41, "principal_refractive_indices": [1.383, 1.398, 1.44], "birefringence": 0.057, "reflectance_below_the_gap": 0.029, "electronic_polarisability_Å3_per_formula_unit": 3.05, "static_permittivity_tensor": [[2.78, 0, 0], [0, 3.13, 0], [0, 0, 4.07]], "electronic_permittivity_tensor": [[1.91, 0, 0], [0, 1.95, 0], [0, 0, 2.07]], "born_charges_e": [{"site": "Si", "mean": 3.16, "tensor": [[2.75, -0.07, 0], [0.15, 3.01, 0], [0, 0, 3.73]]}, {"site": "O", "mean": -1.53, "tensor": [[-0.96, 0, 0], [0, -1.28, 0.6], [0, 0.73, -2.36]]}, {"site": "F1", "mean": -0.83, "tensor": [[-1.08, -0.15, 0], [-0.23, -0.69, 0], [0, 0, -0.72]]}, {"site": "F2", "mean": -0.8, "tensor": [[-0.71, 0.23, 0], [0.21, -1.04, 0], [0, 0, -0.65]]}], "infrared_active_frequencies_cm-1": [84, 88, 151, 202, 255, 273, 326, 377, 412, 415, 554, 840, 922, 952, 982, 1144, 1201], "permittivity_that_each_adds": [0.01, 0.02, 0.01, 0.05, 0.05, 0.07, 0.0, 0.42, 0.2, 0.03, 0.07, 0.05, 0.1, 0.03, 0.01, 0.18, 0.05], "other_optical_frequencies_cm-1": [40, 50, 84, 93, 93, 107, 110, 167, 243, 248, 252, 255, 290, 340, 379, 390, 397, 403, 426, 571, 820, 833, 848, 936, 946, 996, 1144, 1199], "highest_polar_longitudinal_frequency_cm-1": 1290}, "structure": {"cell": {"a": 7.021, "b": 5.553, "c": 5.321}, "sites": [["Si", "4d", 0.2318, 0.1085, 0.25], ["O", "4c", 0.2895, 0.25, 0], ["F", "4d", 0.0097, 0.0616, 0.25], ["F", "4d", 0.3325, 0.8566, 0.25]], "relaxed_in": "r²SCAN+rVV10", "starting_structure": "a calculated one from the Open Quantum Materials Database"}, "ground_state": {"method": "r²SCAN+rVV10", "program": "dft", "energy_above_hull_meV_per_atom": 11, "magnetic_order": "none"}, "notes_on_the_results": {"notes": ["Of the 1.34 that the ions add to the mean permittivity, 0.42 comes from the vibration at 377 cm⁻¹ (kinetic energy 37% Si, 34% O and 29% F), 0.20 from that at 412 cm⁻¹ (63% O, 21% Si and 16% F) and 0.18 from that at 1144 cm⁻¹ (75% O and 25% Si). The polar vibrations' mean frequency, weighted by what each adds and taken over inverse squares, is 408 cm⁻¹. That leaves out those under 202 cm⁻¹, which together add only 0.04.", "The lowest optical vibration's kinetic energy is 60% F, 22% Si and 17% O, and the highest one's 85% O and 15% Si.", "The structure's symmetry forbids piezoelectricity.", "The remaining notes are on the crystal's structure and ground state.", "The crystal lies 11 meV per atom above another structure of this formula, one from our own calculations in space group P2_12_12_1."]}, "run_times": {"this_property": ["r²SCAN+rVV10 finite-difference Γ-point phonons with their ground state (16 atoms, 48 k-points): 34 s on 16 vCPUs (Intel Xeon).", "r²SCAN DFPT permittivity and Born charges with their ground state (16 atoms, 48 k-points, further k-points of its own for the field's response): 15 s on 16 vCPUs (Intel Xeon).", "Together these used 13 vCPU-minutes."]}}